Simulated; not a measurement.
{"formula": "Pt2Sn3", "space_group": "P6_3/mmc", "property": "electron–phonon coupling and superconductivity", "method": {"name": "Harmonic phonons and their coupling to the electrons by linear response in PBEsol, with spin–orbit coupling, and then the isotropic Eliashberg equations, with an assumed μ* of 0.13, the conventional value (arXiv:cond-mat/9604124), which we take at the phonons' root mean square energy", "program": "dft", "known_error": "In our tests on 11 heavy superconductors it gave 0.4 to 3.4 times the measured transition temperatures, and typically 0.8 times."}, "notes": ["The mesh of phonons stands for a supercell 13 Å wide. The electrons' smearing of 0.4 eV, with which the phonons were calculated, can hide a weak charge-density wave. For the sums over the Fermi surface, the phonons and their coupling were interpolated onto a much denser mesh.", "A transition temperature of zero means that none was found down to 0.1 K.", "Our own script gets the gap at 0 K, which is Δ and not 2Δ, from the isotropic transition by Mitrović's fit, the coherence length from that gap, and the penetration depth from λ and the plasma energy, as means over directions for a crystal without defects.", "It's in PBEsol since we don't run r²SCAN's linear response with spin–orbit coupling."], "caution": "Some of these results are doubtful; see the notes after them.", "values": {"electron_phonon_coupling_lambda": 0.4, "lambda_by_the_element_that_moves": {"Pt": 0.21, "Sn": 0.19}, "three_lowest_branches_share_of_lambda_percent": 34, "most_strongly_coupled_share_of_the_zone_that_gives_half_of_lambda_percent": 41, "superconducting_temperature_K": 0.15, "superconducting_temperature_at_other_mu_star_K": {"0.10": 0.36, "0.16": 0}, "superconducting_temperature_anisotropic_K": 0.18, "superconducting_temperature_by_mcmillans_formula_K": 0.18, "superconducting_temperature_by_allen_and_dynes_formula_K": 0.18, "superconducting_gap_meV": 0.023, "london_penetration_depth_nm": 46, "coherence_length_nm": 5300, "sommerfeld_coefficient_with_phonon_enhancement_mJ_per_K2_per_mol_of_formula_units": 5.3, "states_of_both_spins_at_fermi_level_per_eV_per_atom": 0.32, "plasma_energy_eV": 5.1, "root_mean_square_fermi_speed_1e6_m_per_s": 0.81, "coupling_weighted_logarithmic_mean_phonon_energy_meV": 8.5, "coupling_weighted_root_mean_square_phonon_energy_meV": 11, "lambda_times_mean_square_phonon_energy_meV2": 50, "phonon_energy_below_which_half_of_lambda_lies_meV": 8.3, "highest_phonon_energy_meV": 23}, "structure": {"cell": {"a": 4.37, "c": 13.058}, "sites": [["Pt", "4f", "1/3", "2/3", 0.1429], ["Sn", "2b", 0, 0, 0.25], ["Sn", "4f", "1/3", "2/3", 0.5711]], "relaxed_in": "r²SCAN", "starting_structure": "a measured one from the Crystallography Open Database"}, "ground_state": {"method": "r²SCAN", "program": "dft", "energy_above_hull_meV_per_atom": 0, "magnetic_order": "none"}, "notes_on_the_results": {"notes": ["The values aren't for the structure given, but for the one to which it relaxes again in PBEsol without spin–orbit coupling, where its volume is 1.1% smaller.", "The anisotropic transition temperature is from equations that let the gap vary over the Fermi surface, and follow the density of states away from the Fermi level. At a quarter of that temperature, the middle 90% of the states at the Fermi level have gaps of 0.021 to 0.035 meV, a spread of 55% of their mean. With a transition under 1 K, that spread is unsure, and isn't among the values.", "With an eighth of the points on the mesh for the Fermi surface, λ comes out within 1%, and the transition within 0.1 K. The full mesh's density of states is within 3% of the converged one. The phonons' own mesh wasn't refined. The phonons were calculated directly at none of the wavevectors that would double the primitive cell, so an instability there could be missed."]}, "run_times": {"this_property": ["PBEsol single point, 2 runs (10 atoms): 7 s (54 k-points) and 14 s (576 k-points) on 4 vCPUs (AMD EPYC).", "PBEsol relaxation (10 atoms, 243 k-points, 5 steps): 15 s on 4 vCPUs (AMD EPYC).", "PBEsol+SOC DFPT electron–phonon coupling with its ground state, Boltzmann resistivity and Eliashberg equations (10 atoms, 243 k-points, 9-point q-mesh, 4,608-point fine k- and q-mesh): 1.8 h on 60 vCPUs (Intel Xeon).", "Together these used 110 vCPU-hours."]}}